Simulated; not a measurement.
{"formula": "Np6PuO12", "space_group": "R-3", "property": "relaxed structure and formation energy", "method": {"name": "r²SCAN", "program": "dft", "known_error": "On compounds of Pa to Cm in our tests, with or without rVV10, it missed over 50 measured formation enthalpies by 0.07 to 0.08 eV per atom and 147 volumes by 2.2% on average. Its competing phases and elements may have used any of our builds. Put on one zero, their energies agreed within 0.13 meV per atom in nine of ten, but about one magnetic run in fifty ended in another state."}, "notes": ["A learned potential took the relaxation's first steps, and DFT finished it. No distortion of lower symmetry was looked for, except any that an order of spins or orbitals brings, so the crystal may be unstable against one.", "The values with spin–orbit coupling rest on a further run, with no atom moved and the spins started along c. All the others leave it out. With Pa to Cm we haven't tested the coupling's effect on the formation energy against measurement, and it can differ much between functionals and between programs.", "The hull is built from a list of measured and predicted phases of these elements, in the same method. Most of those were relaxed by a learned potential and then loosely by DFT, which in a few left the potential's cell as it was.", "In our tests the cohesive energies of Th to Cm missed by up to 1 eV per atom.", "The density takes Pu's mass number as 244.", "The states at the Fermi level are averaged over about 0.1 eV.", "A label such as O1 counts that element's sites, in the structure's order.", "Our list of phases has no other structure of this formula, so none was compared.", "A partly filled 5f shell has several states in r²SCAN, and a calculation can end in one that is up to 0.1 eV per atom above the lowest, with another gap and another ranking of the magnetic orders.", "The moments on neptunium and plutonium are the spins alone, without the orbital moment, which opposes the spin and is usually as large or larger. The real moments on neptunium and plutonium, and their order, may be quite different, or they may vanish. With five 5f electrons plutonium's real moment is about 1 μB at most, and with six it is zero, so a larger spin here doesn't mean a larger real moment.", "Neptunium and plutonium have no stable isotopes, so this crystal is radioactive.", "r²SCAN can give a metal moments that are too large, or that the real one lacks, and can choose the wrong order."], "caution": "Some of these results are doubtful; see the notes after them.", "structure": {"cell": {"a": 10.304, "c": 9.496}, "sites": [["Np", "18f", 0.0463, 0.2551, 0.6529], ["Pu", "3a", 0, 0, 0], ["O", "18f", 0.0364, 0.2203, 0.3983], ["O", "18f", 0.0383, 0.2184, 0.8952]], "relaxed_in": "r²SCAN", "before_relaxation": {"source": "a calculated one from the Alexandria database", "left_out_as_compressed": true, "compared_with": "the relaxed cell, which is over 3% larger"}}, "values": {"formation_energy_eV_per_atom": -3.553, "energy_above_hull_meV_per_atom": 8, "cohesive_energy_eV_per_atom": 6.89, "band_gap_eV": 0.0, "states_at_fermi_level_per_eV_per_atom": 0.63, "unenhanced_sommerfeld_coefficient_mJ_per_K2_per_mol_of_atoms": 1.49, "density_g_per_cm3": 10.6, "volume_Å3_per_atom": 15.32, "magnetic_order": "ferromagnetic", "kind_of_order_is_decided_in_this_method": false, "net_moment_μB_per_formula_unit": 26.0, "formation_energy_with_spin_orbit_eV_per_atom": -3.516, "band_gap_with_spin_orbit_eV": 0.0, "states_at_fermi_level_with_spin_orbit_per_eV_per_atom": 0.67, "dimensions_of_bonding": 3, "is_polar": false, "nearest_neighbours_Å": {"Np–O": 2.29, "Pu–O": 2.31}, "neighbours": {"Np": "7 O at 2.29 to 2.59 Å", "Pu": "6 O at 2.31 Å [PuO₆ octahedron, angles 77 to 103°]", "O1": "4 Np at 2.30 to 2.44 Å", "O2": "3 Np (1 at 2.29, 1 at 2.33 and 1 at 2.59 Å) and 1 Pu at 2.31 Å"}, "shortest_distances_of_other_pairs_Å": {"Np–Np": 3.72, "Np–Pu": 3.77}, "lowest_mixture_of_other_formulas": [{"formula": "Np7O12", "space_group": "R-3", "share_of_atoms": 0.625, "formation_energy_eV_per_atom": -3.561, "structure_is_by_analogy": true}, {"formula": "Np13O24", "space_group": "P1", "share_of_atoms": 0.243, "formation_energy_eV_per_atom": -3.628, "structure_is_by_analogy": true}, {"formula": "Pu2O3", "space_group": "Ia-3", "share_of_atoms": 0.132, "formation_energy_eV_per_atom": -3.435, "structure_is_from": "the Materials Project"}], "energy_above_that_mixture_meV_per_atom": 8}, "notes_on_the_results": {"notes": ["Through its 7 O, Np shares edges with 8 Np and 1 Pu, and corners with 2 Np and 1 Pu. Through its 6 O, Pu shares edges with 6 Np, and corners with 6 Np.", "The formation energy is relative to α-Np, distorted δ-Pu (not its usual form, antiferromagnetic in r²SCAN, unlike the real metal) and O₂ molecules.", "The relaxed crystal is itself among the listed phases, one from Alexandria.", "The magnetic order is undecided, since an order that lay near or below parallel spins in rougher runs has no final run on this structure.", "Relaxing the crystal in its magnetic order failed or led to another order, so its structure is not its own minimum.", "A distortion to a lower symmetry strains the crystal by up to 1.0% and shifts atoms by up to 0.09 Å, which is averaged out in the structure that is given. Before that averaging, Pu has 6 O (2 at 2.29, 2 at 2.30 and 2 at 2.33 Å).", "Any gap is under 0.05 eV, as the valence and conduction bands touch or nearly do. r²SCAN puts the filled 5f levels of neptunium and plutonium too high and the empty ones too low, which can close a gap, and then makes its magnetic order unreliable. Such salts are usually insulators, so the real crystal may well have a gap."]}, "run_times": {"relaxation_and_ground_state": ["The learned potential PET-OMat, first guess at the structure, which DFT may not use (19 atoms): 12 s on 4 vCPUs (Intel Xeon).", "r²SCAN single point (19 atoms, 54 k-points, spin-polarised): 11 min on 4 vCPUs (Intel Xeon).", "r²SCAN single point, 32 runs (spin-polarised): from 52 s (19 atoms, 100 k-points, light settings) to 30 min (38 atoms, 64 k-points, light settings) on 16 vCPUs, summing to 4.1 h.", "r²SCAN single point, 7 runs (spin-polarised): from 28 min (19 atoms, 432 k-points) to 2.1 h (38 atoms, 216 k-points) on 32 vCPUs (Intel Xeon), summing to 6.6 h.", "r²SCAN relaxation (19 atoms, 160 k-points, spin-polarised, 8 steps): 2.8 min on 16 vCPUs (AMD EPYC).", "r²SCAN relaxation, 7 runs (spin-polarised): from 32 min (19 atoms, 432 k-points, 2 steps) to 1.8 h (38 atoms, 72 k-points, 11 steps) on 32 vCPUs (Intel Xeon), summing to 7.7 h.", "r²SCAN single point, with its SCF unconverged, 7 runs (spin-polarised): from 5.8 min (76 atoms, 32 k-points, light settings) to 32 min (19 atoms, 432 k-points) on 16 vCPUs, summing to 2.2 h.", "r²SCAN relaxation, with its SCF unconverged, 8 runs (spin-polarised): from 7.0 min (19 atoms, 162 k-points) to 70 min (19 atoms, 150 k-points, 4 steps) on 16 vCPUs, summing to 2.6 h.", "r²SCAN relaxation, unfinished (38 atoms, 84 k-points, spin-polarised): 5.0 h on 32 vCPUs (Intel Xeon).", "r²SCAN single point with band energies, 3 runs (19 atoms, 432 k-points, spin-polarised): from 24 min (bands at 29 k-points) to 35 min (bands at 227 k-points) on 16 vCPUs (Intel Xeon), summing to 91 min.", "r²SCAN single point with density of states, stopped by an error (19 atoms, 75 k-points, 600-point k-mesh for the density of states, spin-polarised): 2.3 min on 16 vCPUs (AMD EPYC).", "r²SCAN single point with density of states (19 atoms, 75 k-points, 600-point k-mesh for the density of states, spin-polarised): 5.2 min on 32 vCPUs (AMD EPYC).", "r²SCAN+SOC single point with density of states, with its SCF unconverged (19 atoms, 75 k-points, 600-point k-mesh for the density of states): 34 min on 16 vCPUs (Intel Xeon).", "r²SCAN+SOC single point with density of states (19 atoms, 75 k-points, 600-point k-mesh for the density of states): 49 min on 32 vCPUs (AMD EPYC).", "Together these used 825 vCPU-hours."]}}